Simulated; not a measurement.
{"formula": "BaAuSb3", "space_group": "P2_1/m", "property": "plasma frequency and Fermi velocity", "method": {"name": "r²SCAN+rVV10", "program": "The DFT code and BoltzTraP2 26.3.1", "known_error": "In our tests on 28 metals, its plasma frequencies missed the measured ones by 13% in the median and were mostly too high, most of all in the magnets Fe and FeSn, at 1.7 and 2.6 times the measured."}, "notes": ["BoltzTraP2 interpolated the bands from 4140 irreducible k-points. The sums over the Fermi surface are at 300 K, without spin–orbit coupling. The plasma frequency is Drude's, unscreened. All electrons are taken to have one mean free path λ, which isn't calculated. Correlations that make electrons heavier are left out."], "values": {"plasma_frequency_eV": 4.46, "rms_fermi_velocity_1e5_m_per_s": 8.31, "resistivity_times_mean_free_path_1e-16_ohm_m2": 21.7, "lowest_plasma_frequency_eV": 1.5, "highest_plasma_frequency_eV": 6.48, "resistivity_times_mean_free_path_along_best_axis_1e-16_ohm_m2": 10.6, "resistivity_times_mean_free_path_along_worst_axis_1e-16_ohm_m2": 123}, "structure": {"cell": {"a": 6.339, "b": 7.24, "c": 6.51, "beta": 101.78}, "sites": [["Ba", "2e", 0.2063, 0.25, 0.2186], ["Au", "2e", 0.6634, 0.25, 0.9301], ["Sb", "2e", 0.9156, 0.25, 0.6322], ["Sb", "4f", 0.3046, 0.0091, 0.7499]], "relaxed_in": "r²SCAN+rVV10", "starting_structure": "a calculated one from the Alexandria database"}, "ground_state": {"method": "r²SCAN+rVV10", "program": "dft", "energy_above_hull_meV_per_atom": 88, "magnetic_order": "none"}, "notes_on_the_results": {"notes": ["The plasma frequency is 6.48 eV along b, 3.93 along [101] and 1.50 along [10−1], with a root mean square of 4.46. On their own k-mesh, these sums have 0.32 states per eV and atom at the Fermi level.", "The resistivity times λ is 10.6 × 10⁻¹⁶ Ω m² along b, 28.2 along [101] and 123 along [10−1], with a harmonic mean of 21.7."]}, "run_times": {"this_property": ["r²SCAN+rVV10 single point with band energies, 11 runs (10 atoms, 150 k-points): from 14 s (bands at 320 k-points) to 68 s (bands at 1,507 k-points) on 16 vCPUs, summing to 5.3 min.", "BoltzTraP2, band interpolation and Boltzmann transport, 4 runs (10 atoms): from 6 s (5 bands, 87 irreducible k-points) to 14 s (7 bands, 1,507 irreducible k-points) on 4 vCPUs (AMD EPYC), summing to 35 s.", "BoltzTraP2, band interpolation and Boltzmann transport (10 atoms, 7 bands, 4,140 irreducible k-points): 48 s on 32 vCPUs (AMD EPYC).", "Together these used 1.9 vCPU-hours."]}}